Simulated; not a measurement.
{"formula": "YScPdAu", "space_group": "Amm2", "property": "electric field gradients and quadrupole couplings", "method": {"name": "r²SCAN", "program": "our DFT code", "known_error": "These runs use's own PAW data, which differ from the ground state's."}, "notes": ["The gradients are for atoms at rest. Vzz is the tensor's principal value of largest size. A coupling is the size of eQVzz/h, for the isotope's tabulated quadrupole moment Q (Stone, IAEA, INDC(NDS)-0833, 2021).", "Spin–orbit coupling is left out, which can move the gradients at and beside Au. In our tests it moved some heavy elements' by next to nothing, and Bi's in Bi₂Se₃ by over half."], "caution": "Some of these results are doubtful; see the notes after them.", "structure": {"cell": {"a": 4.605, "b": 3.599, "c": 10.261}, "sites": [["Y", "2a", 0, 0, 0], ["Sc", "2b", 0.5, 0, 0.2787], ["Pd", "2a", 0, 0, 0.7296], ["Au", "2b", 0.5, 0, 0.5591]], "relaxed_in": "r²SCAN", "starting_structure": "a calculated one from the Alexandria database"}, "values": {"sites": {"Y": {"Vzz_1e21_V_per_m2": -2.23, "asymmetry": 0.08}, "Sc": {"Vzz_1e21_V_per_m2": 0.34, "asymmetry": 0.83, "isotope": "45Sc", "quadrupole_coupling_size_MHz": 1.83, "highest_NQR_line_MHz": 0.364}, "Pd": {"Vzz_1e21_V_per_m2": -10.2, "asymmetry": 0.71, "isotope": "105Pd", "quadrupole_coupling_size_MHz": 162, "highest_NQR_line_MHz": 45.0}, "Au": {"Vzz_1e21_V_per_m2": 20.8, "asymmetry": 0.48, "Vzz_axis": "along b", "isotope": "197Au", "quadrupole_coupling_size_MHz": 275, "highest_NQR_line_MHz": 143}}}, "ground_state": {"method": "r²SCAN", "program": "our DFT code", "energy_above_hull_meV_per_atom": 52, "magnetic_order": "none"}, "notes_on_the_results": {"notes": ["By Löwdin's projections in our DFT code, Au's d orbitals hold 9.57 electrons, and dxy + dx²−y² − (dxz + dyz)/2 − dz² is −0.02, with z along the axis of Vzz. These counts move charge from anions to cations, so they compare only between sites with like neighbours, and to about 0.03 electron. A positive imbalance makes Vzz more positive, but uneven p orbitals, which aren't counted, often outweigh it.", "The gradient at Pd is what is left of large parts that cancel. In our repeats of gradients over 0.3 × 10²¹ V/m² that passed our other checks, our DFT code's and VASP's sizes differed by over a quarter at 3 of 36 sites of Pd.", "The gradient at Au is less sure than the known error says. Those of linear gold(I) were 11 to 38% too small, and those of square-planar gold(III) up to 1.9 mm/s off, most of all where the measured one is near zero.", "At Y, Sc and Pd, a coarser mesh of k-points may change the gradient by up to a quarter, or by 0.04 × 10²¹ V/m² where it is small.", "Where the asymmetry is near 1, Vzz's sign and axis say little."]}, "run_times": {"this_property": ["Our DFT code, r²SCAN single point with electric field gradients (4 atoms, 11,616 k-points): 92 s on 16 vCPUs (Intel Xeon).", "Our DFT code, r²SCAN single point with electric field gradients on a coarser k-mesh as a check (4 atoms, 4,680 k-points): 1.7 min on 4 vCPUs (Intel Xeon).", "Our DFT code, r²SCAN single point (4 atoms, 2,700 k-points): 58 s on 4 vCPUs (AMD EPYC).", "Together these used 35 vCPU-minutes."]}}